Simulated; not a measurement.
{"film": "PtSi", "face": "PtSi(011)", "precursor": "Pt(CH3)3Cp", "co_reactants": ["SiH2I2"], "abbreviations": {"CpH": "cyclopentadiene, C5H6", "Cp": "cyclopentadienyl, C5H5"}, "about": "A calculated cycle of thermal atomic layer deposition (ALD), in growth on one face of the film itself, so it says nothing of nucleation on another material. Its values are calculated, and use a measurement only where they say so. The precursor and the process may never have been tried, and volatility wasn't calculated. * marks an adsorbed species, (g) a gas and (s) a solid. Formulas show which atoms are joined, and no multiple bonds.", "caveat": "In rev-vdW-DF2's tests of this slab with Cl, CO and an adatom, a finer k-mesh than the energies' moved an energy of adsorption by up to 0.02 eV (1.4%), and more held layers by 0.11 eV (9.7%), where the percentages are of those energies' mean size.", "series": ["Thermal ALD on PtSi(011) with SiH2I2, in which the metal's precursor changes", "Thermal ALD on PtSi(011) from Pt(CH3)3Cp, in which the co-reactant changes", "Thermal ALD from Pt(CH3)3Cp and SiH2I2, in which the film or its face changes"], "conditions": "Pt(CH3)3Cp at 10 Pa for 2 s, then SiH2I2 at 100 Pa for 10 s, each followed by 5 s in vacuum.", "method": {"slab": "The slab was cut from the crystal at rev-vdW-DF2's lattice (a = 5.657, b = 3.626, c = 5.967 Å), and is 8.2 Å thick, with its lowest 50% of atoms held and Si outermost. In rev-vdW-DF2 it had the lowest surface energy of 37 endings of 9 low-index faces that aren't polar, each in its smallest cell, at chemical potentials midway between those of the film's equilibria with its two neighbouring solids.", "dft": "Plane-wave PAW DFT in our DFT code. Each adsorbed fragment and each step was calculated alone on a slab about 11 to 14 Å wide. Learned potentials proposed poses and paths, and rev-vdW-DF2 gave the structures and the adsorbates' harmonic vibrations. r²SCAN+rVV10, optB88-vdW and RPBE are single points on those. optB88-vdW is close kin to rev-vdW-DF2, so their agreement shows little. RPBE has no dispersion, and can leave a molecule unbound on those structures, which acts as a false barrier to its landing, so its kinetics means little for bulky precursors.", "network": "The steps were listed by rule: the loss of each ligand, the scissions of small fragments, chosen transfers of H and of ligands, and the ways to volatile products. A step outside that list may be faster. A metal complex or silane that any of our cycles doses is taken only in the pose in which it lands, even where a step makes it on the face. Some have a form that is lower by 0.2 to about 2 eV, so such a step can be far too slow. A larger ligand breaks down only by the one or two routes that a rough search with the learned potential PET-MAD found easiest, and takes H in one order. That choice matters: for one Ru precursor, adding other cycles' carbon fragments cut the growth 7 to 600 times, and the precursor's own deposition thousands of times.", "rates": "Harmonic transition-state theory, on the adsorbates' own modes less a saddle's lowest, with those under 50 cm⁻¹ raised to that, and ideal gases with their full entropy. There's no tunnelling, and equivalent paths count once. Diffusion and a molecule's landing in its adsorbed state are assumed to have no barrier. An atom joins or leaves a solid, with no barrier, as a bare adatom. On a flat face a lone one usually lies well above the solid, so the last ligand may leave more easily at a real step or island. A metal atom can also do so with one of the face's O, as at a kink, and in a further run with one halogen. Either can give etching, which may or may not be real. Where DFT's layers of a compound film's own elements, or of Al or Zn, gather into islands, atoms also pass straight between those and the solids, which can speed etching as well as growth, though a step's values are a lone adatom's. Other atoms first have to leave theirs.", "simulation": "Our own mean-field rate equations, with 15 sites a nm² and nothing fitted to measurements, ran from the clean face for up to 100 cycles. Residues can go on building up for thousands, so even a growth that isn't marked as still changing may later fall, or stop. By-products never return, one with a metal, Si or B but no C or H leaves no faster than its vapour pressure in that functional allows (where it isn't also a reactant, and the calculated solids and 100 Pa of O2 can make it up; RPBE's is often many powers of ten above the others', and can give false etching), and the face keeps its structure. In a cycle, residues stay on top and block the face, and a solid that their chemical potentials favour is only noted. The precursor was also run by itself, on the steps that all its cycles on this face share, and once more with its metal's carbides, nitrides, oxides and phosphides free to grow and one atomic layer of the film within reach. Any carbon of its own can also become graphite, with no barrier, in a third such run, and in no other. In those three its own O, and its N except on a nitride, are crowded as its other fragments are. No other solid has a surface of its own, so the model can miss the growth of an oxide that ends a real window. The cycles ended sooner only where they repeated exactly, or were very slow to integrate. Any others are marked as still changing if their deposit varied by over 5% plus 0.005 atoms a nm² in the last 30, unless they swing. A swing's mean can depend on the time steps. The metal and each calculated compound of the film's two elements can grow, with no barrier to nucleation or to mixing, though a bare metal atom reaches a compound only through its pure solid, and one atomic layer of the earlier film can react in each cycle, or in the whole of a reactant's run by itself. Many windows rest on that depth. Pt2Si3 is left out, as it's unstable to PtSi and Si at 300 °C in all four functionals. Si or B that nothing takes up stays adsorbed, so its dose limits itself by assumption. Bare foreign adatoms that are under 1e-20 a site name no solid, unless the face also holds islands of them, or bare carbon chains.", "crowding": "A fragment's binding weakens as in DFT's layers of it, or of one with the same two or more atoms other than H, and steeply beyond the densest, which a small cell can make too sharp for a large ligand. Any other, and NH3, is raised by the layer's spreading pressure times its van der Waals footprint, and if it's volatile by at most its binding. Any attraction in DFT's layers is left out, unless single atoms gather into islands. A gas with a calculated vapour pressure counts as volatile above 1e-4 Pa, a sharp switch that can itself start or stop the growth. Only this cycle's own layers lend their curves, so another cycle on this face may crowd the same fragment differently. A molecule that may lie on top of the layer takes almost no room, so one that evaporates slowly can pile up past a layer. A metal complex's saddle is raised as its reactants are, and any other by the mean of its two sides. There are no hydrogen bonds between unlike species, so NH3 and H2O are hindered too much. In 5678 of our rev-vdW-DF2 calculations of a fragment or a saddle in a layer of another, made after this rule was chosen, the mean rise was 0.52 eV, and 0.80 eV by this rule, whose mean error was 0.50 eV (77% of the rises' mean size). 40% of those layers were of O, CO, Cl or F, and 75% on pure metals. A full layer can jam, since a step's products need their whole size in it, which can give a false lack of growth. Growth can be very sensitive to those sizes: making one residue 7% smaller cut one cycle's a hundredfold, and giving fragments that differ only in H their own sizes, in place of one, moved some onsets by over 200 K, in several functionals alike. The model also assumes that H crowds only H, that bare metal atoms crowd only each other, that a co-reactant's own O, N, halogen, Si, B, Al or Zn species crowd only each other (but for O beside a halide or oxide precursor), and that all the rest crowd each other. In DFT's layers those groups do crowd each other. The assumption stands in for a real layer's defects and for reactions on top of it, so the groups' amounts can add up to more than a real face holds. One further run has a single group. Where a layer was calculated in two cells, and its lone fragment binds more strongly in the wider one than in the narrower, that gain is left out, as is any smaller repulsion."}, "checks_against_measurements": ["This model missed our pass mark against published processes (70% of each outcome right, and temperatures within 50 K, better than guessing their median and 75% in order). So did an earlier version, whose cases guided its changes. It ran at its own doses, on flat faces, and is fitted to no case, but wasn't built blind to any. Growth counted, self-limited or not, at any temperature that the paper tried, unless one foreign solid stayed favoured. The figures are rev-vdW-DF2's. Its new cases are too few for a pass. Of 6 processes that grew the metal, it grew it in 3, but all of those are just old cases with one more dose. In 6 that grew an oxide or a nitride, it grew no metal, but nothing else either. For 7 precursors, its temperatures of decomposition were a mean 219 K from the published ones (42% of the absolute temperature; +162 K with its sign), or 120 K (23%; +40 K) if their carbon can become graphite, against 85 K for guessing their median. Many of the published ones are only upper bounds, and one is disputed. On the old cases, which are no test of the changes, it grew the metal in 19 of the 24 that did (RPBE in 4, and rev-vdW-DF2 in 2 if every adsorbate crowds every other), and wrongly in 3 of the 11 that didn't. It was off by 78 K (16%; +58 K) in 18 lowest reported temperatures of growth, against 47 K for guessing, and by 267 K (50%; +255 K) in 8 of decomposition, or 126 K (24%; +37 K) with graphite, against 86 K. Temperatures outside 50 to 650 °C count as those ends, and without graphite 9 of the 15 precursors didn't decompose below 650 °C. Most of the processes that grew the metal burn the ligands of Ru, Rh or Ir, and none confirms the model's growth from a chloride, or of a silicide or an aluminide.", "Against the tabulated enthalpies of 26 whole reactions of 12 precursors (halides, carbonyls and RuO₄), for each molecule of precursor, the mean absolute error was 1.57 eV (47% of the mean size) in rev-vdW-DF2, 1.59 (47%) in r²SCAN+rVV10, 1.94 (57%) in optB88-vdW and 1.76 (52%) in RPBE. Every one was too far uphill in every method, so the methods' spread doesn't show this error. VASP repeated three of them in all but RPBE, and was a further 0.05 to 0.36 eV uphill (2% to 13% of the error). In rev-vdW-DF2, 93 differences between them of over 0.3 eV (5.1 on average) were 15% off, and 95% had the right sign. So rev-vdW-DF2 missed our pass mark (0.5 eV and 15%). For 3 that burn two precursors' ligands, the mean absolute error was 5.53 eV (8.9% of the mean size) in rev-vdW-DF2, 4.46 (7.1%) in r²SCAN+rVV10, 5.67 (9.1%) in optB88-vdW and 4.88 (7.8%) in RPBE. So rev-vdW-DF2 missed our pass mark (the same).", "Against 15 barriers of small molecules on Ru, Rh, Ir and NiAl, derived from measurements (three are those of functionals that match molecular beams, one of them RPBE), the mean absolute error was 0.41 eV (46% of the mean size) in rev-vdW-DF2, 0.50 (55%) in r²SCAN+rVV10, 0.35 (39%) in optB88-vdW and 0.16 (18%) in RPBE. On average rev-vdW-DF2 put the 7 from the gas 0.56 eV (77%) too low, the 5 splittings on the surface 0.29 eV (31%) too low and the 3 recombinations 0.28 eV (22%) too high. In rev-vdW-DF2, 29 differences between them of over 0.2 eV (0.87 on average) were 58% off, and 86% had the right sign. So rev-vdW-DF2 missed our pass mark (0.2 eV and 25%, with differences under 50% off and 85% right in sign). RPBE met it. Trends between faces are barely tested. No measured case had a halogen, a precursor or a large ligand, or was on Mo or a silicide.", "Against 9 binding energies of H, O and small molecules on Ru, Rh and Ir, derived from measurements, the mean absolute error was 0.33 eV (29% of the mean size) in rev-vdW-DF2, 0.49 (43%) in r²SCAN+rVV10, 0.33 (29%) in optB88-vdW and 0.29 (25%) in RPBE. In rev-vdW-DF2, all of them were too strong. RPBE's error is mostly that of NH₃ and two alkanes, which it binds too weakly or not at all. In rev-vdW-DF2, 7 differences between them of over 0.2 eV (0.61 on average) were 25% off, and 100% had the right sign. So rev-vdW-DF2 missed our pass mark (0.2 eV and 25%, with differences under 50% off and 85% right in sign). Trends between faces are barely tested. No measured case had a halogen, a precursor or a large ligand, or was on Mo or a compound."], "this_network": {"fragments": 88, "steps": {"with a saddle": 118, "with no saddle on their lowest proposed path": 4, "with an estimated top": 6, "dropped, since a fragment of theirs falls apart by itself": 1, "left out for want of a value": 1}, "layers": 13, "left_out": ["SiI* + H* → HI* + Si*"]}, "how_steps_are_given": "Each functional's list is the reaction energy and the barrier (electronic, in eV), and log10 of the rate constant per second at 200, 300 and 400 °C. All are for the bare face, and count from reactants that lie apart, so crowding changes them. A rate is the constant times each reactant's coverage, and a landing's is for one site at its dose's pressure. The bonds and the prefactor are rev-vdW-DF2's, and the prefactor goes with the electronic barrier at 300 °C. The lists of fastest steps rank only scissions, chosen transfers and desorption, and not additions or most other reverse steps, which may be faster.", "cycle": {"simulation": "rev-vdW-DF2's at 400 °C", "outcome": "self-limited growth, with solid C favoured", "its last cycle's balance for each Pt atom, to two figures, without traces but with side reactions, which an endless supply of gas can make huge": "Pt(CH3)3Cp(g) + 29 SiH2I2(g) → 0.98 PtSi(s) + CpH(g) + 1.5 C2H4(g) + 28 SiI2(g) + 30 H2(g) + 0.25 I2(g) + 1.4 HI(g) + 0.13 I(g)", "route": "One closed route along that cycle's net flows, for one unit of PtSi. Others run beside it, so its net reaction needn't be the balance.", "net": {"reaction": "Pt(CH3)3Cp(g) + SiH2I2(g) → PtSi(s) + CpH(g) + 3/2 C2H4(g) + H2(g) + 2 HI(g)", "electronic energy, and free energy at 200, 300 and 400 °C with each gas at 1 bar, in eV": {"rev-vdW-DF2": [0.02, -2.4, -2.83, -3.26], "r²SCAN+rVV10": [0.28, -2.15, -2.58, -3.0], "optB88-vdW": [0.15, -2.27, -2.7, -3.13], "RPBE": [-0.01, -2.43, -2.86, -3.29]}, "agreement": "The functionals agree on the sign at 300 °C, where they differ by up to 0.28 eV, or 10% of its mean size.", "by_other_methods": {"about": "Enthalpy at 298 K, partly from measurement. The gases and the solid's free atoms are in each method, in Gaussians, with rev-vdW-DF2's vibrations. The atoms condense by their elements' measured enthalpies of sublimation (CRC Handbook, 2000), and a compound forms from its elements in rev-vdW-DF2. It has no spin–orbit coupling, whose lowering of a heavy atom would put deposition further downhill. No rate or simulation uses it. Against the tabulated enthalpies of 12 reductions of gaseous halides and oxides by H₂, the mean absolute error was 0.46 eV (20% of the mean size) in ωB97M-V, 0.55 (23%) in ωB97M(2) and 0.35 (15%) in CCSD(T). So ωB97M-V missed our pass mark (0.5 eV and 15%). On the 26 reactions by which the slabs' methods were checked, the mean absolute error was 0.72 eV (21% of the mean size) in ωB97M-V, 0.85 (25%) in ωB97M(2) and 0.32 (9.4%) in CCSD(T). On the 3 that burn ligands, the mean absolute error was 1.68 eV (2.7% of the mean size) in ωB97M-V, 1.68 (2.7%) in ωB97M(2) and 0.32 (2.1%) in CCSD(T) (on the 1 that gave a value). No scored case had Rh or Ir.", "enthalpy_at_25_°C_eV": {"CCSD(T)": -0.48, "ωB97M-V": -0.71, "ωB97M(2)": -0.12}}}, "doses": [{"dose": "Pt(CH3)3Cp", "sum": "Pt(CH3)3Cp(g) + Si* → PtSi(s) + cyclo[CCCHCHCH]* + 3/2 C2H4(g) + H2(g) + 3 H*", "steps": [{"step": "Pt(CH3)3Cp(g) → Pt(CH3)3(Cp)*", "rev-vdW-DF2": [-0.83, 0.0, 3.7, 3.6, 3.6], "r²SCAN+rVV10": [-1.06, 0.0, 3.7, 3.6, 3.6], "optB88-vdW": [-0.91, 0.0, 3.7, 3.6, 3.6], "RPBE": [0.12, 0.12, -3.1, -2.6, -2.3]}, {"step": "Pt(CH3)3(Cp)* → Pt(CH3)2(Cp)* + CH3*", "rev-vdW-DF2": [-2.98, 0.38, 8.5, 9.2, 9.6], "r²SCAN+rVV10": [-3.38, 0.42, 8.1, 8.8, 9.3], "optB88-vdW": [-2.93, 0.36, 8.8, 9.4, 9.8], "RPBE": [-2.26, 0.52, 7.0, 7.9, 8.6], "bonds_at_the_saddle": "Pt–C 2.32 Å", "log10_prefactor": 12.5}, {"step": "Pt(CH3)2(Cp)* → Pt(CH3)2* + (Cp)*", "rev-vdW-DF2": [-0.56, 0.25, 10.6, 11.0, 11.3], "r²SCAN+rVV10": [-0.66, 0.24, 10.7, 11.1, 11.4], "optB88-vdW": [-0.49, 0.28, 10.3, 10.7, 11.1], "RPBE": [-1.01, 0.26, 10.4, 10.9, 11.2], "bonds_at_the_saddle": "Pt–C 2.69 Å", "log10_prefactor": 13.2}, {"step": "(Cp)* → cyclo[CCHCHCHCH]* + H*", "note": "Its lowest proposed path had no saddle. Any further barrier is the height of a pose on that path over the lowest one.", "rev-vdW-DF2": [-0.09, 0.4, 2.7, 4.4], "r²SCAN+rVV10": [-0.19, -0.6, 1.9, 3.7], "optB88-vdW": [-0.17, 1.36, 0.5, 2.8, 4.5], "RPBE": [-0.25, 1.22, 2.0, 4.1, 5.5], "log10_prefactor": 14.8}, {"step": "cyclo[CCHCHCHCH]* → cyclo[CCCHCHCH]* + H*", "rev-vdW-DF2": [0.07, 1.33, 0.5, 2.7, 4.2], "r²SCAN+rVV10": [-0.05, 1.39, -0.2, 2.1, 3.8], "optB88-vdW": [0.07, 1.39, -0.2, 2.1, 3.8], "RPBE": [-0.06, 1.26, 1.1, 3.2, 4.7], "bonds_at_the_saddle": "C–H 1.62 Å", "log10_prefactor": 14.3}, {"step": "Pt(CH3)2* → Pt(CH3)* + CH3*", "rev-vdW-DF2": [-0.85, 0.0, 12.8, 12.8, 12.8], "r²SCAN+rVV10": [-0.98, 0.0, 13.0, 13.1, 13.1], "optB88-vdW": [-0.86, 0.0, 13.0, 13.1, 13.0], "RPBE": [-0.94, 0.0, 13.0, 13.0, 13.0], "bonds_at_the_saddle": "Pt–C 3.02 Å", "log10_prefactor": 12.8}, {"step": "Pt(CH3)* → Pt* + CH3*", "rev-vdW-DF2": [-0.53, 0.36, 8.0, 8.7, 9.1], "r²SCAN+rVV10": [-0.62, 0.33, 8.4, 9.0, 9.4], "optB88-vdW": [-0.53, 0.32, 8.4, 9.0, 9.4], "RPBE": [-0.22, 0.46, 7.0, 7.8, 8.4], "bonds_at_the_saddle": "Pt–C 2.85 Å", "log10_prefactor": 11.8}, {"step": "CH3* → CH2* + H*", "times": "3", "rev-vdW-DF2": [0.87, 1.88, -6.5, -3.2, -0.9], "r²SCAN+rVV10": [0.83, 2.0, -7.8, -4.3, -1.8], "optB88-vdW": [0.9, 1.95, -7.2, -3.8, -1.4], "RPBE": [1.0, 2.07, -8.6, -4.9, -2.3], "bonds_at_the_saddle": "C–H 1.79 Å", "log10_prefactor": 13.3}, {"step": "2 CH2* → C2H4*", "times": "3/2", "rev-vdW-DF2": [-1.33, 0.98, 4.3, 6.1, 7.3], "r²SCAN+rVV10": [-1.36, 1.03, 3.7, 5.6, 6.9], "optB88-vdW": [-1.36, 0.9, 5.1, 6.7, 7.9], "RPBE": [-1.52, 0.82, 5.9, 7.4, 8.4], "bonds_at_the_saddle": "C–C 2.93 Å", "log10_prefactor": 14.6}, {"step": "C2H4* → C2H4(g)", "times": "3/2", "rev-vdW-DF2": [1.8, 1.8, -1.3, 1.9, 4.1], "r²SCAN+rVV10": [2.14, 2.14, -4.9, -1.1, 1.6], "optB88-vdW": [1.76, 1.76, -0.9, 2.2, 4.4], "RPBE": [1.32, 1.32, 3.8, 6.1, 7.7], "log10_prefactor": 17.7}, {"step": "2 H* → H2*", "rev-vdW-DF2": [1.23, 1.66, -3.5, -0.6, 1.4], "r²SCAN+rVV10": [1.59, 1.9, -6.1, -2.7, -0.3], "optB88-vdW": [1.2, 1.7, -4.0, -1.0, 1.1], "RPBE": [1.2, 1.7, -3.9, -0.9, 1.2], "bonds_at_the_saddle": "H–H 0.98 Å", "log10_prefactor": 14.0}, {"step": "H2* → H2(g)", "rev-vdW-DF2": [0.05, 0.05, 11.8, 11.7, 11.6], "r²SCAN+rVV10": [0.05, 0.05, 11.8, 11.8, 11.7], "optB88-vdW": [0.07, 0.07, 11.6, 11.5, 11.5], "RPBE": [-0.01, 0.0, 12.4, 12.3, 12.1], "log10_prefactor": 12.2}, {"step": "Pt* → Pt(s)", "reaction_energy_eV": {"rev-vdW-DF2": -0.51, "r²SCAN+rVV10": -0.51, "optB88-vdW": -0.49, "RPBE": -0.42}}, {"step": "Pt(s) + Si* → PtSi(s)", "reaction_energy_eV": {"rev-vdW-DF2": -1.54, "r²SCAN+rVV10": -1.6, "optB88-vdW": -1.52, "RPBE": -1.53}}]}, {"dose": "SiH2I2", "sum": "cyclo[CCCHCHCH]* + SiH2I2(g) + 3 H* → CpH(g) + 2 HI(g) + Si*", "steps": [{"step": "SiH2I2(g) → SiH2I2*", "rev-vdW-DF2": [-0.58, 0.0, 4.7, 4.6, 4.6], "r²SCAN+rVV10": [-0.65, 0.0, 4.7, 4.6, 4.6], "optB88-vdW": [-0.67, 0.0, 4.7, 4.6, 4.6], "RPBE": [0.29, 0.29, -2.8, -2.0, -1.4]}, {"step": "SiH2I2* → SiH2I* + I*", "rev-vdW-DF2": [-1.48, 0.1, 11.9, 12.0, 12.1], "r²SCAN+rVV10": [-1.73, 0.08, 12.0, 12.1, 12.2], "optB88-vdW": [-1.43, 0.15, 11.3, 11.5, 11.7], "RPBE": [-1.57, 0.14, 11.4, 11.6, 11.8], "bonds_at_the_saddle": "Si–I 2.72 Å", "log10_prefactor": 12.8}, {"step": "SiH2I* → SiH2* + I*", "rev-vdW-DF2": [-0.34, 0.21, 10.4, 10.7, 11.0], "r²SCAN+rVV10": [-0.45, 0.31, 9.3, 9.9, 10.3], "optB88-vdW": [-0.3, 0.27, 9.8, 10.2, 10.6], "RPBE": [-0.16, 0.5, 7.3, 8.2, 8.9], "bonds_at_the_saddle": "Si–I 2.94 Å", "log10_prefactor": 12.6}, {"step": "SiH2* → SiH* + H*", "rev-vdW-DF2": [-0.39, 0.61, 7.3, 8.3, 9.0], "r²SCAN+rVV10": [-0.42, 0.65, 6.9, 8.0, 8.7], "optB88-vdW": [-0.35, 0.68, 6.6, 7.7, 8.5], "RPBE": [-0.4, 0.62, 7.3, 8.3, 9.0], "bonds_at_the_saddle": "Si–H 1.89 Å", "log10_prefactor": 13.7}, {"step": "SiH* → Si* + H*", "rev-vdW-DF2": [-0.32, 0.44, 9.1, 9.8, 10.3], "r²SCAN+rVV10": [-0.53, 0.49, 8.6, 9.4, 9.9], "optB88-vdW": [-0.29, 0.46, 8.8, 9.6, 10.1], "RPBE": [-0.44, 0.46, 8.8, 9.6, 10.1], "bonds_at_the_saddle": "Si–H 1.93 Å", "log10_prefactor": 13.6}, {"step": "cyclo[CCCHCHCH]* + H* → cyclo[CCHCHCHCH]*", "rev-vdW-DF2": [-0.07, 1.25, 0.1, 2.4, 3.9], "r²SCAN+rVV10": [0.05, 1.44, -1.9, 0.7, 2.5], "optB88-vdW": [-0.07, 1.31, -0.6, 1.8, 3.5], "RPBE": [0.06, 1.32, -0.6, 1.8, 3.4], "bonds_at_the_saddle": "C–H 1.62 Å", "log10_prefactor": 13.4}, {"step": "cyclo[CCHCHCHCH]* + H* → (Cp)*", "note": "Its lowest proposed path had no saddle. Any further barrier is the height of a pose on that path over the lowest one.", "rev-vdW-DF2": [0.09, -2.1, 0.5, 2.3], "r²SCAN+rVV10": [0.19, 1.66, -4.2, -1.2, 0.9], "optB88-vdW": [0.17, 1.53, -2.9, -0.1, 1.8], "RPBE": [0.25, -2.2, 0.4, 2.3], "log10_prefactor": 13.3}, {"step": "(Cp)* + H* → CpH*", "rev-vdW-DF2": [-0.33, 1.12, 1.6, 3.6, 5.1], "r²SCAN+rVV10": [-0.27, 1.29, -0.2, 2.1, 3.8], "optB88-vdW": [-0.38, 1.12, 1.6, 3.7, 5.1], "RPBE": [-0.28, 1.11, 1.8, 3.8, 5.2], "bonds_at_the_saddle": "C–H 1.36 Å", "log10_prefactor": 13.5}, {"step": "CpH* → CpH(g)", "rev-vdW-DF2": [2.18, 2.18, -4.1, -0.2, 2.5], "r²SCAN+rVV10": [2.59, 2.59, -8.4, -3.8, -0.5], "optB88-vdW": [2.17, 2.17, -4.0, -0.1, 2.5], "RPBE": [1.18, 1.18, 6.6, 8.6, 10.0], "log10_prefactor": 19.0}, {"step": "H* + I* → HI*", "times": "2", "rev-vdW-DF2": [1.96, 1.96, -7.3, -3.8, -1.3], "r²SCAN+rVV10": [2.3, 2.3, -11.0, -6.8, -3.9], "optB88-vdW": [1.94, 1.95, -7.3, -3.8, -1.3], "RPBE": [2.0, 2.07, -8.5, -4.8, -2.1], "bonds_at_the_saddle": "I–H 1.75 Å", "log10_prefactor": 13.4}, {"step": "HI* → HI(g)", "times": "2", "rev-vdW-DF2": [0.28, 0.28, 11.8, 12.1, 12.4], "r²SCAN+rVV10": [0.31, 0.31, 11.5, 11.9, 12.2], "optB88-vdW": [0.34, 0.34, 11.2, 11.6, 11.9], "RPBE": [-0.12, 0.0, 13.0, 13.1, 13.1], "log10_prefactor": 14.6}]}]}, "competing_reactions": {"fastest_steps_of_each_reactant_and_ligand": {"Pt(CH3)3(Cp)*": [{"step": "Pt(CH3)3(Cp)* → Pt(CH3)3Cp(g)", "rev-vdW-DF2": [0.83, 0.83, 9.7, 11.0, 11.9], "r²SCAN+rVV10": [1.06, 1.06, 7.2, 9.0, 10.2], "optB88-vdW": [0.91, 0.91, 8.8, 10.3, 11.3], "RPBE": [-0.12, 0.0, 13.0, 13.1, 13.1], "log10_prefactor": 18.3}, {"step": "Pt(CH3)3(Cp)* → Pt(CH3)2(Cp)* + CH3*", "values": "as above"}, {"step": "Pt(CH3)3(Cp)* → Pt(cyclo[CCHCHCHCH])(CH3)3* + H*", "rev-vdW-DF2": [-1.56, 0.64, 6.9, 7.9, 8.5], "r²SCAN+rVV10": [-1.93, 0.65, 6.9, 7.8, 8.5], "optB88-vdW": [-1.61, 0.68, 6.5, 7.5, 8.2], "RPBE": [-0.95, 0.96, 3.6, 5.1, 6.1], "bonds_at_the_saddle": "C–H 1.52 Å", "log10_prefactor": 13.5}], "SiH2I2*": [{"step": "SiH2I2* → SiH2I2(g)", "rev-vdW-DF2": [0.58, 0.58, 11.2, 12.1, 12.7], "r²SCAN+rVV10": [0.65, 0.65, 10.5, 11.5, 12.2], "optB88-vdW": [0.67, 0.67, 10.3, 11.3, 12.0], "RPBE": [-0.29, 0.0, 13.0, 13.1, 13.1], "log10_prefactor": 17.2}, {"step": "SiH2I2* → SiH2I* + I*", "values": "as above"}, {"step": "SiH2I2* → SiHI2* + H*", "rev-vdW-DF2": [-1.37, 0.34, 9.9, 10.3, 10.7], "r²SCAN+rVV10": [-1.63, 0.34, 9.8, 10.3, 10.6], "optB88-vdW": [-1.33, 0.46, 8.6, 9.3, 9.8], "RPBE": [-1.51, 0.47, 8.4, 9.1, 9.6], "bonds_at_the_saddle": "Si–H 1.76 Å", "log10_prefactor": 13.3}], "CH3*": [{"step": "CH3* → CH2* + H*", "values": "as above"}, {"step": "CH3* → CH3(g)", "rev-vdW-DF2": [3.03, 3.03, -14.7, -9.3, -5.6], "r²SCAN+rVV10": [3.08, 3.08, -15.2, -9.8, -6.0], "optB88-vdW": [2.99, 2.99, -14.3, -9.0, -5.3], "RPBE": [2.65, 2.65, -10.7, -6.0, -2.8], "log10_prefactor": 17.3}], "(Cp)*": [{"step": "(Cp)* → cyclo[CCHCHCHCH]* + H*", "values": "as above"}, {"step": "(Cp)* → CHCHCHCHCH*", "rev-vdW-DF2": [0.3, 1.79, -4.5, -1.2, 1.1], "r²SCAN+rVV10": [0.24, 1.89, -5.5, -2.1, 0.4], "optB88-vdW": [0.15, 1.66, -3.1, -0.1, 2.0], "RPBE": [0.26, 1.69, -3.4, -0.3, 1.8], "bonds_at_the_saddle": "C–C 2.33 Å", "log10_prefactor": 14.5}]}, "the_precursor_alone": {"about": "One dose and purge of the precursor on the clean face at 400 °C, in rev-vdW-DF2's simulation.", "gases_given_off_less_taken_up_per_nm2": {"H2(g)": 1.2, "Pt(CH3)3Cp(g)": -1.1, "C2H4(g)": 0.39, "CpH(g)": 0.13}, "left_on_each_nm2": {"CH3*": 2.6, "cyclo[CCCHCHCH]*": 1.0, "H*": 0.15}, "one_of_its_routes": "5 PtSi(s) + Pt(CH3)3Cp(g) → Pt6Si5(s) + cyclo[CCCHCHCH]* + H2(g) + 3 CH3*", "steps": [{"step": "Pt(CH3)3Cp(g) → Pt(CH3)3(Cp)*", "values": "as above"}, {"step": "Pt(CH3)3(Cp)* → Pt(CH3)2(Cp)* + CH3*", "values": "as above"}, {"step": "Pt(CH3)2(Cp)* → Pt(CH3)2* + (Cp)*", "values": "as above"}, {"step": "(Cp)* → cyclo[CCHCHCHCH]* + H*", "values": "as above"}, {"step": "cyclo[CCHCHCHCH]* → cyclo[CCCHCHCH]* + H*", "values": "as above"}, {"step": "Pt(CH3)2* → Pt(CH3)* + CH3*", "values": "as above"}, {"step": "Pt(CH3)* → Pt* + CH3*", "values": "as above"}, {"step": "2 H* → H2*", "values": "as above"}, {"step": "H2* → H2(g)", "values": "as above"}, {"step": "Pt* → Pt(s)", "values": "as above"}, {"step": "6 PtSi(s) → Pt6Si5(s) + Si*", "reaction_energy_eV": {"rev-vdW-DF2": 0.8, "r²SCAN+rVV10": 0.7, "optB88-vdW": 0.73, "RPBE": 0.7}}, {"step": "Pt(s) + Si* → PtSi(s)", "values": "as above"}]}, "by_thermodynamics": {"about": "Each reactant's most favourable overall reaction by itself or with the film, whatever its rate, among the calculated solids and this network's gases, by rev-vdW-DF2's free energy at 300 °C.", "Pt(CH3)3Cp": {"reaction": "PtSi(s) + Pt(CH3)3Cp(g) → Pt2Si(s) + 9/2 C(s) + 7/2 CH4(g)", "electronic energy, and free energy at 200, 300 and 400 °C with each gas at 1 bar, in eV": {"rev-vdW-DF2": [-5.64, -6.93, -7.18, -7.41], "r²SCAN+rVV10": [-5.93, -7.22, -7.47, -7.7], "optB88-vdW": [-5.72, -7.01, -7.25, -7.49], "RPBE": [-5.15, -6.45, -6.69, -6.92]}, "agreement": "The functionals agree on the sign at 300 °C, where they differ by up to 0.78 eV, or 11% of its mean size."}, "SiH2I2": {"reaction": "SiH2I2(g) → 1/2 Si(s) + 1/2 SiI4(g) + H2(g)", "electronic energy, and free energy at 200, 300 and 400 °C with each gas at 1 bar, in eV": {"rev-vdW-DF2": [-0.11, -0.29, -0.32, -0.35], "r²SCAN+rVV10": [-0.06, -0.24, -0.27, -0.3], "optB88-vdW": [-0.1, -0.27, -0.3, -0.34], "RPBE": [0.06, -0.11, -0.14, -0.17]}, "agreement": "The functionals agree on the sign at 300 °C, where they differ by up to 0.18 eV, or 70% of its mean size."}}, "decomposition_in_the_gas": {"method": "Single points in Gaussian bases in our DFT code, on PBE0-D3(BJ) structures, for the single steps that a search with the learned potential OrbMol-v2 found likeliest. Saddles have transition-state theory's rates, and bonds that break without one a ceiling, from rejoining at every collision. The rates are for 10 Pa of the vapour in 100 Pa of N2, and are forward ones alone, so less is lost where the products rejoin. Surfaces, chains and routes of several steps aren't counted, and can be far faster. Against 5 measured rates of silanes' and aluminium alkyls' eliminations at high pressure, the rates were off by a mean factor of 18.1 in ωB97M-V, 19.8 in PBE0-D3(BJ) and 86.0 in r²SCAN-D4. As free-energy barriers, in ωB97M-V, 8 differences between them of over 0.2 eV (0.68 on average) were 29% off, and 100% had the right sign. So ωB97M-V missed our pass mark (tenfold, with differences under 50% off and 85% right in sign). No transition metal's rate was checked, nor the slowing at low pressure. These rates aren't in the simulation.", "Pt(CH3)3Cp": {"fastest_at_400_°C": "Pt(CH3)3Cp → Pt(CH3)2Cp + CH3", "doubts": ["The total lacks Pt(CH3)3Cp → Pt(cyclo[CCHCHCHCH])(CH3)2 + CH4, which has no rate but may be faster."], "log10 of a ceiling on the calculated channels' forward rate per second at 200, 300 and 400 °C": {"ωB97M-V": [-4.9, -0.8, 2.1], "PBE0-D3(BJ)": [-4.5, -0.5, 2.4], "r²SCAN-D4": [-3.4, 0.5, 3.2], "ωB97M(2)": [-6.5, -2.1, 1.0], "CCSD(T)": [-6.0, -1.7, 1.3]}}, "SiH2I2": {"fastest_at_400_°C": "SiH2I2 → SiHI + HI", "log10 of the calculated channels' forward rate per second at 200, 300 and 400 °C": {"ωB97M-V": [-13.2, -8.7, -5.7], "PBE0-D3(BJ)": [-14.2, -9.5, -6.2], "r²SCAN-D4": [-14.1, -9.3, -6.1], "ωB97M(2)": [-13.8, -9.3, -6.1], "CCSD(T)": [-13.5, -9.0, -5.8]}}}}, "simulated_growth": {"about": "Simulated every 25 °C. Growth is the metal's atoms a nm² in the last cycle, and counts from 0.15. It's unlimited, as in chemical vapour deposition, if it's over 30 or if a dose of the precursor by itself still deposits over a quarter as much after 200 to 1,900 s of it, on the shared steps, which lack any traps or routes that this cycle's add. That deposit may then still be changing, by tenfold or more. What one reactant deposits otherwise is named at about that share, and etching is a net loss of the metal. Such rates assume an endless supply of gas. Self-limited growth needn't be saturated, since the cycle may clear the residues that stop a reactant by itself. A window is where growth is self-limited, the metal's share of the deposit is within 9 at.% of the film's, the precursor doesn't go on depositing with its residues, and no foreign solid is named. One is named only if it's favoured at the end of every dose (in unlimited growth, of the precursor's), among the elements and the incomplete set of compounds, nearly all binary, that were calculated. The face also has to hold over one atom a nm² of each of its foreign elements, even if only in whole ligands, so a solid may be favoured within a window too. Of several, the one that gains most for each of its atoms is named, though another may be more stable. All four functionals put every checked deposition from a halide, a carbonyl or RuO4 too far uphill, by about half of its enthalpy's mean size, so a lack of growth, or etching, may be false even where they agree.", "doubt": "The precursor's carbon has no sink in the model's main runs, so any that stays shuts the face, and limits the growth by assumption. A lack of deposition by the precursor alone, or a window's upper end, is therefore no sign that it's stable. In the other limit, if its carbon can also become graphite with no barrier, which may be too easy, the precursor alone first goes on depositing at 650 °C in rev-vdW-DF2. Only bare C atoms and chains become graphite, so any other fragments can jam the face, and delay that by over 100 K. ", "rev-vdW-DF2": {"outcomes": {"50 to 175 °C": "no growth of PtSi", "200 to 375 °C": "no growth of PtSi, with solid C favoured", "400 to 425 °C": "self-limited growth, with solid C favoured", "450 to 650 °C": "no growth of PtSi, with solid C favoured"}, "°C": [100, 150, 200, 250, 300, 350, 400], "Pt in a cycle": [0, 0, 0, 0, 0.0061, 0.041, 0.17], "Si in a cycle": [0, 0, 0, 0, 0.0061, 0.041, 0.17], "Pt from the precursor alone, with no sink for its carbon": [0, 0, 0, 0, 0, 0.016, 0.0087], "Pt from the precursor alone, if its residues can form solids, and its carbon graphite, with no barrier": [0, 0, 0, 0, 0, 0.016, 0.0087], "still_changing_in_the_last_cycle": "450 and 575 to 650 °C", "C left in broken ligands by its first dose": [0.9, 2.4, 4.0, 4.4, 4.6, 4.6, 5.0], "at_375_°C_where_the_cycles_give_no_growth": {"left_on_each_nm2": {"I*": 4.5, "CH3*": 2.2, "cyclo[CCCHCHCH]*": 1.2, "Si*": 1.0}, "most_limiting_step": "SiH2I2* → SiH2I* + I*, in the dose and purge of SiH2I2. Its barrier on the bare face is 0.10 eV. Made ten times faster both ways, it raises the growth a few cycles later from 0.1 to 0.18, the most of 25 tried that pile up no residue. Over the last 20 of 200 more cycles the mean growth is 0.17 with that haste, and 0.1 without."}}, "r²SCAN+rVV10": {"outcomes": {"50 to 200 °C": "no growth of PtSi", "225 to 650 °C": "no growth of PtSi, with solid C favoured"}, "°C": [100, 150, 200, 250, 300, 350, 400], "Pt in a cycle": [0, 0, 0, 0, 0, 0.018, 0.017], "Si in a cycle": [0, 0, 0, 0, 0, 0.018, 0.017], "Pt from the precursor alone, with no sink for its carbon": [0, 0, 0, 0, 0, 0.013, 0.022], "Pt from the precursor alone, if its residues can form solids, and its carbon graphite, with no barrier": [0, 0, 0, 0, 0, 0.013, 0.022], "still_changing_in_the_last_cycle": "400 to 475 °C", "C left in broken ligands by its first dose": [2.5, 4.2, 5.8, 5.3, 5.0, 5.1, 5.2], "at_400_°C_where_the_cycles_give_no_growth": {"left_on_each_nm2": {"I*": 4.5, "cyclo[CCCHCHCH]*": 3.7, "Si*": 1.9, "H*": 0.7}, "most_limiting_step": "(Cp)* + H* → CpH*, in the dose and purge of SiH2I2. Its barrier on the bare face is 1.29 eV. Made ten times faster both ways, it raises the growth a few cycles later from 0.011 to 0.022, the most of 4 tried that pile up no residue. Over the last 20 of 200 more cycles the mean growth is 0.034 with that haste, and 0.0067 without."}}, "optB88-vdW": {"outcomes": {"50 to 200 °C": "no growth of PtSi", "225 to 375 °C": "no growth of PtSi, with solid C favoured", "400 to 475 °C": "self-limited growth, with solid C favoured", "500 to 650 °C": "no growth of PtSi, with solid C favoured"}, "°C": [100, 150, 200, 250, 300, 350, 400], "Pt in a cycle": [0, 0, 0, 0, 0.0071, 0.043, 0.24], "Si in a cycle": [0, 0, 0, 0, 0.0071, 0.043, 0.24], "Pt from the precursor alone, with no sink for its carbon": [0, 0, 0, 0, 0, 0.021, 0.0077], "Pt from the precursor alone, if its residues can form solids, and its carbon graphite, with no barrier": [0, 0, 0, 0, 0, 0.021, 0.0077], "still_changing_in_the_last_cycle": "500 and 550 to 650 °C", "C left in broken ligands by its first dose": [2.2, 3.8, 4.7, 4.9, 4.9, 5.0, 5.5], "at_375_°C_where_the_cycles_give_no_growth": {"left_on_each_nm2": {"I*": 4.9, "CH3*": 2.1, "cyclo[CCCHCHCH]*": 1.9, "H*": 0.26}, "most_limiting_step": "(Cp)* + H* → CpH*, in the dose and purge of SiH2I2. Its barrier on the bare face is 1.12 eV. Made ten times faster both ways, it raises the growth a few cycles later from 0.11 to 0.18, the most of 20 tried that pile up no residue. Over the last 20 of 200 more cycles the mean growth is 0.2 with that haste, and 0.11 without."}}, "RPBE": {"outcomes": {"50 to 650 °C": "no growth of PtSi"}, "°C": [100, 150, 200, 250, 300, 350, 400], "Pt in a cycle": [0, 0, 0, 0, 0, 0, 0], "Si in a cycle": [0, 0, 0, 0, 0, 0, 0], "Pt from the precursor alone, with no sink for its carbon": [0, 0, 0, 0, 0, 0, 0], "Pt from the precursor alone, if its residues can form solids, and its carbon graphite, with no barrier": [0, 0, 0, 0, 0, 0, 0], "C left in broken ligands by its first dose": [0, 0, 0, 0, 0, 0, 0], "at_400_°C_where_the_cycles_give_no_growth": {"left_on_each_nm2": {"Si*": 1.7, "I*": 0.75}, "most_limiting_step": "Pt(CH3)3(Cp)* → Pt(CH3)2(Cp)* + CH3*, in the dose and purge of Pt(CH3)3Cp. Its barrier on the bare face is 0.52 eV. Made ten times faster both ways, it raises the growth a few cycles later from 6.3e-06 to 4.2e-05, the most of 22 tried that pile up no residue. Over the last 20 of 200 more cycles the mean growth is 4.2e-05 with that haste, and 6.3e-06 without."}}, "rev-vdW-DF2, if every adsorbate crowds every other": {"50 to 225 °C": "no growth of PtSi", "250 to 350 °C": "no growth of PtSi, with solid C favoured", "375 to 650 °C": "no growth of PtSi"}, "rev-vdW-DF2, if a metal atom can join or leave the film with one halogen, as at a kink": {"50 to 175 °C": "no growth of PtSi", "200 to 375 °C": "no growth of PtSi, with solid C favoured", "400 to 425 °C": "self-limited growth, with solid C favoured", "450 to 650 °C": "no growth of PtSi, with solid C favoured"}}, "one_simulated_cycle": {"about": "Cycle 100 of rev-vdW-DF2's simulation at 400 °C, on each nm². Only the largest amounts are given.", "doses": [{"dose": "Pt(CH3)3Cp", "gases_given_off_less_taken_up": {"H2(g)": 0.34, "C2H4(g)": 0.2, "Pt(CH3)3Cp(g)": -0.17, "CpH(g)": 0.017, "HI(g)": 0.01}, "left_after_its_purge": {"I*": 3.7, "Si*": 2.6, "cyclo[CCCHCHCH]*": 1.9, "CH3*": 1.2, "H*": 0.1}, "change_in_solids": {"PtSi(s)": 0.13}}, {"dose": "SiH2I2", "gases_given_off_less_taken_up": {"SiH2I2(g)": -4.9, "SiI2(g)": 4.8, "H2(g)": 4.7, "HI(g)": 0.23, "CpH(g)": 0.15, "C2H4(g)": 0.044, "I2(g)": 0.043}, "left_after_its_purge": {"I*": 3.7, "Si*": 2.8, "cyclo[CCCHCHCH]*": 1.7, "CH3*": 1.1, "H*": 0.085}, "change_in_solids": {"PtSi(s)": 0.038}}]}, "simulated_window_up_to_400_°C": {"rev-vdW-DF2": "none", "r²SCAN+rVV10": "none", "optB88-vdW": "none", "RPBE": "none", "agreement": "No functional has one.", "rev-vdW-DF2, if every adsorbate crowds every other": "none", "rev-vdW-DF2, if the steps whose tops weren't found have no barrier": "none", "rev-vdW-DF2, if a metal atom can join or leave the film with one halogen, as at a kink": "none", "self-limited growth, without the window's other conditions": {"rev-vdW-DF2": "400 °C", "r²SCAN+rVV10": "none", "optB88-vdW": "400 °C", "RPBE": "none"}}}